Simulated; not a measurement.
{"formula": "RbSmO2", "space_group": "R-3m", "property": "elastic stiffness", "method": {"name": "r²SCAN, from the stresses under strains of about 1% with the atoms relaxed, at 0 K", "program": "our DFT code", "known_error": "In our tests of r²SCAN on semiconductors and insulators without moments, the bulk modulus was typically 6% from the measured one (167 crystals), and the shear modulus 4%, mostly too high (57)."}, "notes": ["The constants are the independent ones, in Voigt's notation, with x along a and y in the plane of a and b.", "The first three moduli are a polycrystal's, as Hill's means of Reuss's and Voigt's bounds, and they give the sound speeds and the Debye temperature. The hydrostatic bulk modulus is a single crystal's, in the limit of zero pressure. The minimum conductivity is Cahill's estimate of what vibrations alone would carry in the same solid fully disordered, at high temperature, and isn't the crystal's.", "An elastically stable crystal can still have unstable vibrations.", "With 4f held in the core, any softening from those electrons' order or their response to a strain is left out. In our tests on 19 such crystals of trivalent lanthanides, eight of them elements, the bulk modulus was typically 4% from the measured one.", "The remaining notes are on the crystal's structure and ground state.", "Sm is calculated as trivalent, with its 4f electrons held in the core, so their moment and levels are left out. Its PAW file is pslibrary's, regenerated with an added f projector that was set by agreement with VASP.", "Sm's empty 4f level may really lie below the conduction band, and narrow the gap.", "The gap in r²SCAN is usually too narrow, unless a real 4f level lies inside it."], "structure": {"cell": {"a": 3.582, "c": 19.619}, "sites": [["Rb", "3a", 0, 0, 0], ["Sm", "3b", 0, 0, 0.5], ["O", "6c", 0, 0, 0.2267]], "relaxed_in": "r²SCAN", "starting_structure": "a measured one from the Crystallography Open Database"}, "values": {"bulk_modulus_GPa": 82.1, "shear_modulus_GPa": 46.9, "young_modulus_GPa": 118, "poisson_ratio": 0.26, "elastically_stable": true, "elastic_constants_GPa": {"C11": 183, "C12": 53.8, "C13": 35.5, "C33": 135, "C44": 30.7, "C14": 5.2}, "density_g_per_cm3": 6.12, "hydrostatic_bulk_modulus_GPa": 80.8, "bulk_modulus_bounds_GPa": [80.8, 83.4], "shear_modulus_bounds_GPa": [43.6, 50.2], "universal_anisotropy_index": 0.78, "bulk_over_shear_modulus": 1.75, "young_moduli_along_x_y_z_GPa": [160, 160, 125], "linear_compressibilities_along_x_y_z_per_TPa": [3.39, 3.39, 5.61], "longitudinal_sound_speed_km_per_s": 4.86, "transverse_sound_speed_km_per_s": 2.77, "mean_sound_speed_km_per_s": 3.08, "debye_temperature_K": 349, "minimum_lattice_thermal_conductivity_W_per_m_K": 0.84}, "ground_state": {"method": "r²SCAN", "program": "our DFT code", "energy_above_hull_meV_per_atom": 0, "magnetic_order_without_4f_moments": "none"}, "run_times": {"this_property": ["Our DFT code, r²SCAN relaxation in a fixed cell for the elastic constants, 5 runs (4 atoms, 256 k-points): from 8 s (2 steps) to 14 s (3 steps) on 4 vCPUs (AMD EPYC), summing to 51 s."]}}